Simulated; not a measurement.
{"formula": "Ir3Ge2P2", "space_group": "P2_1/c", "property": "orbital make-up of the electronic states", "method": {"name": "r²SCAN, with Löwdin's projections of the states", "program": "our DFT code", "known_error": "In our tests on 61 crystals, our DFT code and VASP agreed within 0.05 eV on a centre and 1 point on a share nine times in ten, but another choice of orbitals often changes a share by 10 to 60% of itself, and typically moves a centre by 0.1 eV, or by 0.3 for an early metal's d and 0.7 for a metal's p."}, "notes": ["Our DFT code projects the states on free atoms' orbitals, made orthogonal by Löwdin's method, and our own script averages over energy, so counts and shares are approximate.", "A shell's centre is the mean energy of the middle 80% of its filled states, over all its element's atoms, and its marks are the means around their 10% and 90% points. Its count includes its share of the bonds, so a formally empty shell has one too.", "Energies are from the Fermi level, and states are counted down to −12 eV, or −17 for Ge 4s, Ge 4p and P 3p. A shell may have gaps between its marks, so its centre is a mean and needn't be a level. Weight in a distant band can pull a mark far out, and the centre too.", "Densities of states are of both spins, and are converged to about 5%, except beside narrow peaks and in dips. Those at the Fermi level are averaged over about 0.1 eV, so beside a steep edge they take in its tail.", "The rest of the states lies in shells that aren't named, such as most elements' outer s, or in no orbital, as between the atoms. Most metals' empty p shells aren't projected on, so their neighbours' counts and shares take in part of that weight.", "These states are calculated without spin–orbit coupling, which would split Ir 5d."], "values": {"filled_shells": {"Ir 5d": {"electrons_per_atom": 7.9, "centre_eV": -3.75, "lower_mark_eV": -6.7, "upper_mark_eV": -1.5}, "Ge 4s": {"electrons_per_atom": 1.5, "centre_eV": -8.89, "lower_mark_eV": -10.7, "upper_mark_eV": -3.6}, "Ge 4p": {"electrons_per_atom": 2.6, "centre_eV": -3.82, "lower_mark_eV": -8.0, "upper_mark_eV": -0.9}, "P 3p": {"electrons_per_atom": 3.3, "centre_eV": -4.93, "lower_mark_eV": -7.4, "upper_mark_eV": -1.4}}, "states_at_the_fermi_level_per_eV_per_atom": 0.35, "mean_states_per_eV_per_atom_in_ranges_from_the_fermi_level": {"−1.5 to 0 eV": 0.42, "−0.3 to 0 eV": 0.3, "0 to 0.3 eV": 0.34, "0 to 1.5 eV": 0.32}, "shares_at_the_fermi_level_percent": {"Ir 5d": 45, "P 3p": 22, "Ge 4p": 22, "Ge 4s": 3, "the rest": 9}, "states_at_the_fermi_level_per_eV_per_atom_of_its_element": {"Ir 5d": 0.36, "Ge 4s": 0.031, "Ge 4p": 0.26, "P 3p": 0.27}}, "structure": {"cell": {"a": 6.33, "b": 6.326, "c": 6.271, "beta": 112.39}, "sites": [["Ir", "2a", 0, 0, 0], ["Ir", "4e", 0.3102, 0.0152, 0.7858], ["Ge", "4e", 0.1258, 0.6478, 0.8994], ["P", "4e", 0.36, 0.1629, 0.1535]], "relaxed_in": "r²SCAN", "starting_structure": "a calculated one from the Alexandria database"}, "ground_state": {"method": "r²SCAN", "program": "our DFT code", "energy_above_hull_meV_per_atom": 96, "magnetic_order": "none"}, "notes_on_the_results": {"notes": ["Within 1.5 eV of the Fermi level the density of states, per eV and atom and averaged over about 0.1 eV, is highest (0.60) at −1.00 eV. Within 1.5 eV of the Fermi level it is lowest (0.19) at +0.45 eV."]}, "run_times": {"this_property": ["Our DFT code, r²SCAN single point with density of states (14 atoms, 6×6×6 k-mesh, 1,452-point k-mesh for the density of states): 49 s on 16 vCPUs (AMD EPYC)."]}}